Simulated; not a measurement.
{"material": "amorphous SiO₂/largely crystalline HfO₂ with an oxide layer of 75% Sr and 25% La", "family": "dipole layers between amorphous silica and largely crystalline hafnia", "design": {"dopant": "La", "codopant": "Sr", "share": 75}, "added_cations_1e14_per_cm2": {"La": 1.81, "Sr": 5.44}, "method": "Learned potentials made this structure. NEP89 quenched the two films, and PET-MAD relaxed them, and then, with every mass set to 25 u, melted the middle of the stack at 5000 K, held it at 3200 K for 4.5 ps, cooled it to 1400 K in 9 ps and then to 100 K, and relaxed it. r²SCAN at 500 eV (PAW, Γ point, dipole correction) then relaxed it for up to 12 steps, towards 0.12 eV/Å. Atoms tagged 0 stayed where the potentials put them, and those tagged 2 moved as one body. The undoped stacks' and crystalline oxides' values were calculated beforehand in the DFT code, with the same PAW files. A threshold shift is the vacuum step of a blank, which is the same stack with a layer of HfO₂, less this stack's.", "check_against_measurements": "This method missed its check: for six elements, differences between mean shifts were 0.32 V off, where 0.25 was allowed and predicting no change gives 0.44. That supports a large change's direction, and not its size. The other quantities are unchecked. Measured with Sr alone, in other stacks: the most negative of five caps of unknown dose (Kirsch et al., Applied Physics Letters, 2008), whose shifts were 0.25 to 0.6 V in size (Sivasubramani et al., VLSI Symposium 2007).", "limits": "There is no silicon channel, gate metal or fixed charge, and the layer was put at the interface by hand. The potentials have no explicit long-range electrostatics. PET-MAD's energies favour large dipoles more than r²SCAN's do, so it probably exaggerates differences between layers. The slab's free faces can set its gap. The melt's height is fixed by an assumed volume for each oxide, which the added thickness mostly repeats.", "note": "This is one small glass. Its step scatters from glass to glass by 0.6 to 1.2 V, depending on the layer, so only the mean of many is a prediction. A state's shares are as the DFT code divides it among the atoms, and another division would give other shares.", "zero_of_the_shifts": "The blank only adds HfO₂ to HfO₂, which should shift nothing, yet its vacuum step lies 0.26 ± 0.05 V from that of the stack with no layer, for an unknown cause. So the zero of these shifts is unsure by about that much, and those from the blank were mostly more negative than the measured ones.", "threshold_shift_of_all_cells_V": {"mean": -1.017, "standard_error": 0.077, "cells": 128, "mean_from_the_stack_with_no_layer": -0.752}, "r2SCAN": {"vacuum_step_hafnia_less_silica_eV": -0.278, "slab_gap_eV": 4.195, "highest_filled_state_shares": {"Si": 0.0, "O": 0.96, "Hf": 0.03, "Sr": 0.0, "La": 0.0}, "lowest_empty_state_shares": {"Si": 0.0, "O": 0.39, "Hf": 0.59, "Sr": 0.0, "La": 0.02}, "threshold_shift_V": -1.338, "largest_force_left_eV_per_angstrom": 0.103, "dopants": {"La": {"effective_coordination_number": 5.74, "oxygen_bond_angstrom": 2.464, "share_of_its_oxygens_on_Si": 0.45, "share_of_its_oxygens_on_Hf": 0.55}, "Sr": {"effective_coordination_number": 5.1, "oxygen_bond_angstrom": 2.562, "share_of_its_oxygens_on_Si": 0.38, "share_of_its_oxygens_on_Hf": 0.72}}, "Si_O_Si_bridges": 43, "oxygens_on_one_Si": 10, "O_O_bonds": 0}, "structure_from_the_learned_potentials": {"cell_angstrom": [10.5, 10.5, 29.0], "elements": "Si O Si O O O O O O Si O O O O Si Si O Si O Si O O O O Si O Si Si O O Si O O Si Si Si O O O Si O Si O O O Si Si Si Si O O O O O O O O O O O Si Si O O Si O O Si O O O O Hf O O O O O O O O O O O Hf Hf Hf O Hf O O O O O Hf Hf O O Hf O Hf O O O Hf O O O O Hf Hf O O Hf O O O O Hf Hf O O Hf Hf O O Hf O O Hf O O O Hf Hf O O O Hf O Hf O Hf O O O O Sr O O La O O Sr Sr O Sr Sr Sr O La", "tags": "11101010110010101110000110000110000010011010110111100110111000100001110011112122211211121222111221212222121122212221211121121112211112211221222211111111111111111", "positions_angstrom": [[6.26, 9.796, 10.759], [10.383, 0.735, 10.163], [2.72, 8.714, 12.184], [9.895, 1.526, 6.112], [6.016, 2.981, 12.523], [2.95, 8.216, 5.389], [4.105, 8.052, 12.725], [3.954, 6.67, 8.814], [9.006, 2.296, 11.7], [9.926, 1.037, 11.753], [7.539, 0.433, 5.343], [5.524, 9.154, 5.314], [2.195, 7.767, 10.995], [8.316, 4.594, 7.755], [7.77, 10.045, 13.288], [4.426, 3.384, 8.637], [3.601, 1.982, 12.401], [6.97, 5.298, 8.601], [1.956, 2.16, 10.424], [0.412, 2.685, 6.654], [1.203, 8.597, 7.301], [1.874, 0.763, 8.279], [1.94, 2.366, 6.238], [6.37, 6.805, 8.096], [9.902, 3.575, 14.3], [10.326, 4.081, 6.09], [7.068, 9.426, 5.785], [8.041, 10.284, 8.384], [0.317, 2.795, 8.283], [5.483, 8.58, 9.964], [2.296, 1.249, 11.767], [9.375, 7.399, 7.335], [2.1, 6.208, 6.884], [9.219, 7.242, 5.717], [4.06, 9.236, 6.044], [2.875, 1.327, 7.089], [0.886, 1.175, 12.558], [3.12, 4.274, 8.309], [8.546, 5.795, 5.392], [6.905, 2.573, 13.873], [6.818, 9.206, 12.187], [1.636, 7.568, 6.111], [7.561, 6.467, 14.264], [5.764, 4.244, 8.284], [7.349, 5.417, 10.153], [4.988, 2.169, 11.544], [8.265, 1.59, 6.22], [5.108, 7.782, 8.543], [0.863, 7.072, 10.457], [4.653, 3.033, 10.218], [7.588, 10.138, 9.898], [0.289, 7.352, 5.184], [3.415, 0.221, 6.045], [10.372, 6.516, 11.554], [1.842, 8.645, 13.558], [9.588, 9.929, 8.048], [8.262, 3.442, 14.044], [5.503, 0.691, 11.055], [9.224, 10.268, 12.553], [7.849, 1.303, 7.799], [10.303, 8.498, 8.098], [2.657, 5.803, 8.358], [1.414, 5.9, 9.429], [7.112, 9.356, 7.417], [8.732, 4.411, 6.211], [4.313, 8.902, 7.595], [8.168, 8.371, 5.183], [0.937, 1.597, 9.279], [2.779, 10.212, 11.533], [10.489, 8.137, 9.625], [4.19, 2.051, 7.735], [7.878, 3.098, 5.718], [6.005, 0.168, 19.5], [10.5, 2.287, 15.043], [4.936, 6.432, 14.979], [2.568, 0.791, 17.935], [0.742, 4.276, 23.816], [3.695, 3.229, 19.475], [4.244, 4.277, 23.816], [0.743, 9.526, 23.817], [9.495, 1.867, 21.807], [5.564, 4.862, 17.904], [5.085, 9.099, 15.154], [7.744, 9.524, 23.816], [1.056, 7.138, 16.991], [3.479, 8.009, 14.8], [5.758, 7.154, 18.959], [4.245, 9.525, 23.816], [2.353, 1.755, 19.69], [5.994, 9.842, 21.997], [5.992, 1.869, 21.807], [9.495, 9.842, 21.996], [6.131, 2.112, 18.771], [4.029, 8.255, 19.681], [9.589, 4.919, 19.5], [2.493, 8.375, 23.387], [4.24, 7.085, 23.754], [0.692, 0.53, 20.204], [9.495, 3.125, 23.389], [9.871, 4.774, 15.496], [4.244, 5.71, 22.286], [7.746, 4.276, 23.817], [7.746, 7.084, 23.757], [4.245, 1.835, 23.763], [2.601, 6.701, 19.721], [2.494, 4.594, 21.998], [4.123, 0.5, 20.189], [2.297, 6.39, 15.516], [9.495, 4.589, 21.994], [5.994, 3.125, 23.39], [9.495, 8.374, 23.388], [1.545, 8.171, 18.712], [0.744, 7.083, 23.76], [4.246, 0.463, 22.291], [2.488, 7.121, 21.803], [4.45, 5.748, 20.125], [0.745, 1.834, 23.762], [10.244, 7.926, 15.812], [6.578, 7.792, 15.459], [3.353, 9.362, 18.066], [2.496, 1.872, 21.808], [9.983, 6.055, 17.965], [9.572, 1.593, 19.347], [2.494, 3.127, 23.391], [0.695, 2.998, 19.317], [9.692, 0.371, 17.893], [3.923, 5.432, 16.576], [5.995, 4.593, 21.998], [5.995, 7.118, 21.805], [5.502, 3.793, 19.613], [7.953, 0.537, 20.167], [0.812, 5.789, 20.25], [2.347, 8.916, 16.329], [7.745, 0.46, 22.289], [0.744, 5.712, 22.287], [7.122, 0.968, 13.702], [4.406, 7.433, 17.422], [7.744, 1.834, 23.759], [0.746, 0.462, 22.29], [7.726, 5.54, 20.051], [7.746, 5.709, 22.287], [9.497, 7.118, 21.805], [5.994, 8.375, 23.386], [2.495, 9.846, 21.999], [3.342, 3.655, 16.203], [6.203, 2.984, 15.259], [0.005, 4.392, 13.068], [4.683, 1.744, 16.599], [8.821, 3.387, 18.434], [7.965, 9.144, 14.591], [9.986, 6.686, 13.874], [7.061, 6.967, 17.189], [5.166, 10.17, 17.776], [0.101, 10.376, 15.651], [9.308, 8.78, 19.571], [6.837, 8.732, 19.395], [9.576, 4.325, 10.686], [6.036, 6.473, 12.222], [1.087, 3.534, 16.912], [2.366, 5.646, 17.971], [7.703, 4.676, 16.455]]}, "structure_after_r2SCAN": {"cell_angstrom": [10.5, 10.5, 29.0], "elements": "Si O Si O O O O O O Si O O O O Si Si O Si O Si O O O O Si O Si Si O O Si O O Si Si Si O O O Si O Si O O O Si Si Si Si O O O O O O O O O O O Si Si O O Si O O Si O O O O Hf O O O O O O O O O O O Hf Hf Hf O Hf O O O O O Hf Hf O O Hf O Hf O O O Hf O O O O Hf Hf O O Hf O O O O Hf Hf O O Hf Hf O O Hf O O Hf O O O Hf Hf O O O Hf O Hf O Hf O O O O Sr O O La O O Sr Sr O Sr Sr Sr O La", "tags": "11101010110010101110000110000110000010011010110111100110111000100001110011112122211211121222111221212222121122212221211121121112211112211221222211111111111111111", "positions_angstrom": [[6.265, 9.772, 10.746], [10.404, 0.694, 10.131], [2.731, 8.722, 12.054], [9.895, 1.526, 6.112], [6.029, 2.946, 12.44], [2.95, 8.216, 5.389], [4.118, 8.037, 12.544], [3.954, 6.67, 8.814], [9.001, 2.212, 11.653], [9.942, 0.972, 11.719], [7.539, 0.433, 5.343], [5.524, 9.154, 5.314], [2.134, 7.704, 10.966], [8.316, 4.594, 7.755], [7.782, 10.025, 13.263], [4.426, 3.384, 8.637], [3.608, 1.907, 12.37], [6.964, 5.299, 8.595], [1.938, 2.179, 10.409], [0.412, 2.685, 6.654], [1.203, 8.597, 7.301], [1.874, 0.763, 8.279], [1.94, 2.366, 6.238], [6.365, 6.795, 8.068], [9.952, 3.5, 14.106], [10.326, 4.081, 6.09], [7.068, 9.426, 5.785], [8.041, 10.284, 8.384], [0.317, 2.795, 8.283], [5.496, 8.572, 9.934], [2.302, 1.207, 11.698], [9.375, 7.399, 7.335], [2.1, 6.208, 6.884], [9.219, 7.242, 5.717], [4.06, 9.236, 6.044], [2.875, 1.327, 7.089], [0.912, 1.08, 12.508], [3.12, 4.274, 8.309], [8.546, 5.795, 5.392], [6.955, 2.57, 13.769], [6.811, 9.212, 12.177], [1.636, 7.568, 6.111], [7.628, 6.467, 14.106], [5.764, 4.244, 8.284], [7.331, 5.402, 10.142], [4.982, 2.127, 11.501], [8.265, 1.59, 6.22], [5.11, 7.776, 8.535], [0.811, 7.029, 10.406], [4.622, 3.03, 10.21], [7.602, 10.119, 9.896], [0.289, 7.352, 5.184], [3.415, 0.221, 6.045], [10.277, 6.436, 11.431], [1.895, 8.743, 13.45], [9.588, 9.929, 8.048], [8.298, 3.468, 13.871], [5.486, 0.666, 10.975], [9.243, 10.209, 12.523], [7.849, 1.303, 7.799], [10.303, 8.498, 8.098], [2.657, 5.803, 8.358], [1.381, 5.886, 9.371], [7.112, 9.356, 7.417], [8.732, 4.411, 6.211], [4.313, 8.902, 7.595], [8.168, 8.371, 5.183], [0.934, 1.592, 9.271], [2.78, 10.192, 11.336], [10.473, 8.152, 9.62], [4.19, 2.051, 7.735], [7.878, 3.098, 5.718], [6.096, 0.044, 19.258], [10.484, 2.188, 14.844], [5.007, 6.379, 14.733], [2.641, 0.714, 17.674], [0.827, 4.144, 23.542], [3.797, 3.09, 19.199], [4.328, 4.145, 23.542], [0.828, 9.394, 23.543], [9.58, 1.735, 21.533], [5.625, 4.732, 17.645], [5.138, 9.054, 14.955], [7.828, 9.392, 23.542], [1.144, 7.034, 16.773], [3.539, 7.973, 14.621], [5.857, 7.031, 18.772], [4.329, 9.393, 23.543], [2.42, 1.66, 19.431], [6.079, 9.71, 21.723], [6.077, 1.737, 21.533], [9.579, 9.71, 21.722], [6.225, 1.99, 18.541], [4.132, 8.118, 19.462], [9.696, 4.781, 19.266], [2.577, 8.243, 23.114], [4.325, 6.953, 23.48], [0.768, 0.408, 19.927], [9.579, 2.993, 23.115], [9.988, 4.699, 15.297], [4.329, 5.578, 22.012], [7.83, 4.144, 23.543], [7.831, 6.952, 23.483], [4.33, 1.703, 23.49], [2.696, 6.563, 19.464], [2.578, 4.462, 21.724], [4.181, 0.352, 19.904], [2.367, 6.322, 15.268], [9.579, 4.457, 21.72], [6.079, 2.993, 23.116], [9.579, 8.242, 23.114], [1.625, 8.041, 18.506], [0.828, 6.951, 23.487], [4.33, 0.331, 22.017], [2.573, 6.989, 21.529], [4.53, 5.601, 19.87], [0.829, 1.702, 23.489], [10.319, 7.849, 15.634], [6.62, 7.747, 15.326], [3.434, 9.272, 17.888], [2.58, 1.74, 21.535], [10.04, 5.953, 17.751], [9.644, 1.47, 19.072], [2.578, 2.995, 23.118], [0.768, 2.904, 19.084], [9.779, 0.27, 17.616], [3.998, 5.328, 16.312], [6.08, 4.461, 21.725], [6.079, 6.986, 21.531], [5.599, 3.679, 19.365], [8.05, 0.417, 19.896], [0.912, 5.655, 19.984], [2.42, 8.824, 16.159], [7.83, 0.328, 22.016], [0.828, 5.58, 22.013], [7.15, 0.961, 13.65], [4.494, 7.325, 17.196], [7.828, 1.702, 23.485], [0.83, 0.33, 22.016], [7.779, 5.379, 19.774], [7.831, 5.577, 22.014], [9.582, 6.986, 21.531], [6.078, 8.243, 23.113], [2.58, 9.714, 21.726], [3.407, 3.563, 15.91], [6.269, 3.008, 15.148], [0.092, 4.272, 12.868], [4.766, 1.664, 16.418], [8.921, 3.274, 18.153], [7.996, 9.145, 14.573], [10.009, 6.586, 13.743], [7.132, 6.861, 17.012], [5.246, 10.052, 17.544], [0.221, 10.267, 15.382], [9.444, 8.661, 19.284], [6.938, 8.615, 19.149], [9.529, 4.242, 10.608], [6.002, 6.318, 12.228], [1.183, 3.387, 16.665], [2.446, 5.525, 17.704], [7.81, 4.613, 16.328]]}, "run_times": ["melt and quench of 2 cells with the learned potential PET-MAD, 64 runs (161 atoms): 2,054 to 5,359 s each on 4 vCPUs (AMD EPYC, Intel Xeon).", "r²SCAN relaxation, 128 runs (161 atoms): 134 to 1,491 s each on 16 vCPUs (AMD EPYC, Intel Xeon).", "HSE06 single point, 4 runs (161 atoms): 350 to 534 s each on 16 vCPUs (AMD EPYC)."]}